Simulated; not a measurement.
{"formula": "TbAl3(BO3)4", "space_group": "R32", "property": "relaxed structure and formation energy", "method": {"name": "r²SCAN", "program": "our DFT code", "known_error": "On compounds of trivalent lanthanides with 4f in the core in our tests, it missed measured volumes by 1.5% and five formation enthalpies by 0.1 eV per atom on average. Its competing phases and elements may have used any of our builds. Put on one zero, their energies agreed within 0.13 meV per atom in nine of ten, but about one magnetic run in fifty ended in another state."}, "notes": ["A learned potential took the relaxation's first steps, and DFT finished it. No distortion of lower symmetry was looked for, except any that an order of spins or orbitals brings, so the crystal may be unstable against one.", "The hull is built from a list of measured and predicted phases of these elements, in the same method. Most of those were relaxed by a learned potential and then loosely by DFT, which in a few left the potential's cell as it was.", "A label such as B1 counts that element's sites, in the structure's order.", "Tb is calculated as trivalent, with its 4f electrons held in the core, so their moment and levels are left out. Its PAW file is pslibrary's, regenerated with an added f projector that was set by agreement with VASP.", "Holding 4f in the core leaves false steps in formation energy from one lanthanide to the next. In our tests against measurement, and relative to La₂O₃, the sesquioxides in plain r²SCAN are bound too weakly by 0.4 eV for each Pr, 0.25 for Nd and 0.1 for Sm, and too strongly by up to 0.1 for Tb to Er and 0.2 for Tm. Gd's and Lu's, with 4f in the valence, are 0.15 and 0.2 too weak on that scale. The steps are smaller in alloys. The energy above the hull mostly cancels these steps. A frozen 4f shell overstates the lanthanides' contraction. In our r²SCAN tests against measured cells, insulators' volumes were typically 2% too large with Pr or Nd and 1 to 2% too small with Dy to Tm, against 0.5% too large with Y, La or Lu. Tb's filled 4f level can really lie above the anions' bands, and narrow the gap greatly. Tb₂O₃'s measured optical gap is 3.8 eV (quoted by Gillen et al., arXiv:1208.0503), while in our test HSE06 gave 5.1 with Tb's 4f shell frozen.", "The gap in r²SCAN is usually too narrow, unless a real 4f level lies inside it."], "structure": {"cell": {"a": 9.291, "c": 7.231}, "sites": [["Tb", "3a", 0, 0, 0], ["Al", "9d", 0.5558, 0, 0], ["B", "3b", 0, 0, 0.5], ["B", "9e", 0.4428, 0, 0.5], ["O", "9e", 0.5912, 0, 0.5], ["O", "9e", 0.8512, 0, 0.5], ["O", "18f", 0.0332, 0.2175, 0.1885]], "relaxed_in": "r²SCAN", "before_relaxation": {"source": "a measured one from the Crystallography Open Database", "space_group": "R32", "cell": {"a": 9.299, "c": 7.259}, "sites": [["Tb", "3a", 0, 0, 0], ["Al", "9d", 0.5557, 0, 0], ["B", "3b", 0, 0, 0.5], ["B", "9e", 0.4422, 0, 0.5], ["O", "9e", 0.5915, 0, 0.5], ["O", "9e", 0.8516, 0, 0.5], ["O", "18f", 0.0335, 0.2182, 0.1885]]}}, "values": {"formation_energy_eV_per_atom": -3.086, "energy_above_hull_meV_per_atom": 0, "band_gap_eV": 6.2, "gap_is_direct": false, "least_direct_gap_eV": 6.26, "density_g_per_cm3": 4.38, "volume_Å3_per_atom": 9.01, "magnetic_order_without_4f_moments": "none", "dimensions_of_bonding": 3, "is_polar": false, "nearest_neighbours_Å": {"B–O": 1.37, "Al–O": 1.86, "Tb–O": 2.33}, "neighbours": {"Tb": "6 O at 2.33 Å [distorted TbO₆ trigonal prism; 6 more O at 3.06 Å]", "Al": "6 O (2 at 1.86, 2 at 1.92 and 2 at 1.93 Å) [AlO₆ octahedron, angles 78 to 98°]", "B1 and B2": "3 O at 1.37 to 1.38 Å", "O1 and O2": "1 B at 1.38 Å and 2 Al at 1.92 to 1.93 Å", "O3": "1 B at 1.37 Å, 1 Al at 1.86 Å (B–O–Al 134°) and 1 Tb at 2.33 Å"}, "shortest_distances_of_other_pairs_Å": {"Al–Al": 3.0, "Tb–Al": 3.64}, "lowest_mixture_of_other_formulas": [{"formula": "Al8O5(BO4)(BO3)3", "space_group": "C2/m", "share_of_atoms": 0.562, "formation_energy_eV_per_atom": -3.087}, {"formula": "TbB3O6", "space_group": "Pnma", "share_of_atoms": 0.375, "formation_energy_eV_per_atom": -3.003, "structure_is_from": "the Materials Project"}, {"formula": "TbBO3", "space_group": "C2/c", "share_of_atoms": 0.062, "formation_energy_eV_per_atom": -3.39, "structure_is_by_analogy": true}], "energy_above_that_mixture_meV_per_atom": -12}, "measured": ["Measured at 100 K: a = 9.299 Å and c = 7.259 Å (Chong et al., Acta Crystallographica E, 2020; COD 2243276). The relaxed volume is 0.6% smaller. In the measured cell, the relaxed fractional coordinates put every atom within 0.01 Å of its measured place.", "Measured: volume 9.06 Å³/atom (100 K, diffraction)."], "notes_on_the_results": {"notes": ["Through its 6 O, Tb shares corners with 6 Al and 6 B. Through its 6 O, Al shares edges with 2 Al, and corners with 2 Tb and 6 B. Through its 3 O, B1 shares corners with 6 Al. Through its 3 O, B2 shares corners with 2 Tb and 4 Al.", "The formation energy is relative to hcp Tb (taken without spin, though weak 5d moments would lower that metal by about 20 meV per atom in r²SCAN with 4f frozen), fcc Al, α-rhombohedral B and O₂ molecules.", "Another structure of this formula, one from the Materials Project in space group C2/c, is level with the crystal, and has nearly the same volume.", "The relaxed crystal is itself among the listed phases, one from the Materials Project, and the Materials Project or the COD lists a sample in its space group.", "No moments survive from a start with parallel spins.", "The band gap is indirect, from the zone-boundary point k = (0, 1, 0.5) to a point near k = (0.03, 0, 0.56). The least direct gap lies at a point near k = (0.14, 0, 0.57). Here k is in the reciprocal axes of the conventional cell."]}, "run_times": {"relaxation_and_ground_state": ["The learned potential PET-OMat, first guess at the structure, which DFT may not use (20 atoms): 12 s on 4 vCPUs (Intel Xeon).", "Our DFT code, r²SCAN single point (20 atoms, 4×4×4 k-mesh, spin-polarised): 16 s on 4 vCPUs (Intel Xeon Platinum 8488C).", "Our DFT code, r²SCAN single point (20 atoms, 208 k-points): 3 s on one H100 GPU.", "Our DFT code, r²SCAN relaxation (20 atoms, 4×4×4 k-mesh, 6 steps): 19 s on 4 vCPUs (Intel Xeon 6975P-C).", "Our DFT code, r²SCAN single point with band energies, 3 runs (20 atoms, 4×4×4 k-mesh): from 6 s (bands at 12 k-points) to 24 s (bands at 64 k-points) on 4 vCPUs, summing to 45 s.", "Together these used 6.1 vCPU-minutes and 3 s of an H100."]}}